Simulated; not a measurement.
{"series": "A free film of monoclinic (P2₁/c) Hf0.5Zr0.5O2 with (011) faces, 8 layers of cations thick, at its crystal's own lattice, with n × (O replaced by NH) on each face of the cell", "what_changes": "the number n", "about": "These values are gathered from the members' own records, and the series may have further members that aren't given here. A pair of members is compared in the methods that have both. The methods disagree on it if two put it in opposite orders, each by more than any stated margin, and it's otherwise too close to tell if one is within that margin. Signs are counted likewise. A percentage is null where the mean size is within the margin. Agreement between methods doesn't show that they're right.", "quantities": [{"quantity": "the mean surface energy of its two faces, against free NH3 and H2O at 0 K, in J/m²", "methods_and_checks": ["Single points, in VASP unless another code is named, on r²SCAN+rVV10 structures that the learned potential PET-MAD searched, at 0 K with static nuclei. One-shot HSE06 is HSE06's energy and levels on r²SCAN+rVV10's orbitals, without self-consistency. It hasn't been checked against measurements. A search with twice the effort, from another seed, found a lower form, by over 0.02 J/m², in 3 of 34 films with an ending or moved ions that keep their phase. The largest gain was 0.09 J/m², or 8% of their mean surface energy. The records give the forms so found, but a film with no such start may have missed as much."], "members": [{"member": "n = 1", "r²SCAN+rVV10": 2.318, "r²SCAN": 2.111, "PBEsol": 1.97, "LDA": 2.179, "one-shot HSE06": 1.962, "HSE06": 1.961}, {"member": "n = 3", "r²SCAN+rVV10": 3.111, "r²SCAN": 2.931, "PBEsol": 2.676, "LDA": 2.874, "one-shot HSE06": 2.704, "HSE06": 2.702}], "agreement": {"margin": 0.02, "all methods": {"on_each_member's_sign": {"agree": 2, "disagree": 0}, "on_each_pair's_order": {"agree": 1, "disagree": 0}}, "r²SCAN against r²SCAN+rVV10": {"on_each_member's_sign": {"agree": 2, "disagree": 0}, "on_each_pair's_order": {"agree": 1, "disagree": 0}, "mean_difference": -0.194, "mean_absolute_difference_as_percent_of_the_mean_size": 7.1, "mean_absolute_difference_in_changes_between_members_as_percent_of_their_mean_size": 3.4}, "PBEsol against r²SCAN+rVV10": {"on_each_member's_sign": {"agree": 2, "disagree": 0}, "on_each_pair's_order": {"agree": 1, "disagree": 0}, "mean_difference": -0.392, "mean_absolute_difference_as_percent_of_the_mean_size": 14.4, "mean_absolute_difference_in_changes_between_members_as_percent_of_their_mean_size": 11.0}, "LDA against r²SCAN+rVV10": {"on_each_member's_sign": {"agree": 2, "disagree": 0}, "on_each_pair's_order": {"agree": 1, "disagree": 0}, "mean_difference": -0.188, "mean_absolute_difference_as_percent_of_the_mean_size": 6.9, "mean_absolute_difference_in_changes_between_members_as_percent_of_their_mean_size": 12.4}, "one-shot HSE06 against r²SCAN+rVV10": {"on_each_member's_sign": {"agree": 2, "disagree": 0}, "on_each_pair's_order": {"agree": 1, "disagree": 0}, "mean_difference": -0.382, "mean_absolute_difference_as_percent_of_the_mean_size": 14.1, "mean_absolute_difference_in_changes_between_members_as_percent_of_their_mean_size": 6.4}, "HSE06 against r²SCAN+rVV10": {"on_each_member's_sign": {"agree": 2, "disagree": 0}, "on_each_pair's_order": {"agree": 1, "disagree": 0}, "mean_difference": -0.383, "mean_absolute_difference_as_percent_of_the_mean_size": 14.1, "mean_absolute_difference_in_changes_between_members_as_percent_of_their_mean_size": 6.6}}}, {"quantity": "the film's energy over the compound's usual crystal, against free NH3 and H2O at 0 K, in meV per cation", "methods_and_checks": ["Single points, in VASP unless another code is named, on r²SCAN+rVV10 structures that the learned potential PET-MAD searched, at 0 K with static nuclei. One-shot HSE06 is HSE06's energy and levels on r²SCAN+rVV10's orbitals, without self-consistency. It hasn't been checked against measurements. A search with twice the effort, from another seed, found a lower form, by over 0.02 J/m², in 3 of 34 films with an ending or moved ions that keep their phase. The largest gain was 0.09 J/m², or 8% of their mean surface energy. The records give the forms so found, but a film with no such start may have missed as much."], "members": [{"member": "n = 1", "r²SCAN+rVV10": 679.9, "r²SCAN": 619.2, "PBEsol": 577.8, "LDA": 639.0, "one-shot HSE06": 575.4, "HSE06": 575.1}, {"member": "n = 3", "r²SCAN+rVV10": 912.5, "r²SCAN": 859.5, "PBEsol": 784.8, "LDA": 842.8, "one-shot HSE06": 793.0, "HSE06": 792.6}], "agreement": {"margin": 3.0, "all methods": {"on_each_member's_sign": {"agree": 2, "disagree": 0}, "on_each_pair's_order": {"agree": 1, "disagree": 0}}, "r²SCAN against r²SCAN+rVV10": {"on_each_member's_sign": {"agree": 2, "disagree": 0}, "on_each_pair's_order": {"agree": 1, "disagree": 0}, "mean_difference": -56.8, "mean_absolute_difference_as_percent_of_the_mean_size": 7.1, "mean_absolute_difference_in_changes_between_members_as_percent_of_their_mean_size": 3.3}, "PBEsol against r²SCAN+rVV10": {"on_each_member's_sign": {"agree": 2, "disagree": 0}, "on_each_pair's_order": {"agree": 1, "disagree": 0}, "mean_difference": -115.0, "mean_absolute_difference_as_percent_of_the_mean_size": 14.4, "mean_absolute_difference_in_changes_between_members_as_percent_of_their_mean_size": 11.0}, "LDA against r²SCAN+rVV10": {"on_each_member's_sign": {"agree": 2, "disagree": 0}, "on_each_pair's_order": {"agree": 1, "disagree": 0}, "mean_difference": -55.3, "mean_absolute_difference_as_percent_of_the_mean_size": 6.9, "mean_absolute_difference_in_changes_between_members_as_percent_of_their_mean_size": 12.4}, "one-shot HSE06 against r²SCAN+rVV10": {"on_each_member's_sign": {"agree": 2, "disagree": 0}, "on_each_pair's_order": {"agree": 1, "disagree": 0}, "mean_difference": -112.0, "mean_absolute_difference_as_percent_of_the_mean_size": 14.1, "mean_absolute_difference_in_changes_between_members_as_percent_of_their_mean_size": 6.4}, "HSE06 against r²SCAN+rVV10": {"on_each_member's_sign": {"agree": 2, "disagree": 0}, "on_each_pair's_order": {"agree": 1, "disagree": 0}, "mean_difference": -112.0, "mean_absolute_difference_as_percent_of_the_mean_size": 14.1, "mean_absolute_difference_in_changes_between_members_as_percent_of_their_mean_size": 6.5}}}, {"quantity": "the film's gap, in eV", "methods_and_checks": ["Single points, in VASP unless another code is named, on r²SCAN+rVV10 structures that the learned potential PET-MAD searched, at 0 K with static nuclei. One-shot HSE06 is HSE06's energy and levels on r²SCAN+rVV10's orbitals, without self-consistency. The crystals' ionisation energies in HSE06, one-shot or self-consistent, against 9 from photoemission on oxides and GaN: 7% off on average (our mark is 10%), and 3 are too large in size; the changes between them are 71% off (mark 50%), and 24 of 27 go the right way. This missed our marks. A search with twice the effort, from another seed, found a lower form, by over 0.02 J/m², in 3 of 34 films with an ending or moved ions that keep their phase. The largest gain was 0.09 J/m², or 8% of their mean surface energy. The records give the forms so found, but a film with no such start may have missed as much. With hydrogen on the faces, the levels depend on which of several nearly tied arrangements is lowest. In 33 of our first 94 watered films with several forms, those within 0.1 eV of each other differed by over 0.5 eV in the vacuum's step, and by up to 1.9 eV, or 30% of an ionisation energy. One-shot gaps are wider than self-consistent ones by 10% in TiO2, 32% in CeO2, and within 5% of them in our other compounds that had both."], "members": [{"member": "n = 1", "r²SCAN+rVV10": 4.08, "one-shot HSE06": 5.18, "HSE06": 5.09}, {"member": "n = 3", "r²SCAN+rVV10": 3.76, "one-shot HSE06": 4.77, "HSE06": 4.67}], "agreement": {"margin": 0.05, "all methods": {"on_each_member's_sign": {"agree": 2, "disagree": 0}, "on_each_pair's_order": {"agree": 1, "disagree": 0}}, "one-shot HSE06 against r²SCAN+rVV10": {"on_each_member's_sign": {"agree": 2, "disagree": 0}, "on_each_pair's_order": {"agree": 1, "disagree": 0}, "mean_difference": 1.05, "mean_absolute_difference_as_percent_of_the_mean_size": 26.9, "mean_absolute_difference_in_changes_between_members_as_percent_of_their_mean_size": 28.1}, "HSE06 against r²SCAN+rVV10": {"on_each_member's_sign": {"agree": 2, "disagree": 0}, "on_each_pair's_order": {"agree": 1, "disagree": 0}, "mean_difference": 0.96, "mean_absolute_difference_as_percent_of_the_mean_size": 24.5, "mean_absolute_difference_in_changes_between_members_as_percent_of_their_mean_size": 31.2}}}, {"quantity": "the crystal's ionisation energy through the film's faces, as their mean, in eV", "methods_and_checks": ["Single points, in VASP unless another code is named, on r²SCAN+rVV10 structures that the learned potential PET-MAD searched, at 0 K with static nuclei. One-shot HSE06 is HSE06's energy and levels on r²SCAN+rVV10's orbitals, without self-consistency. The crystals' ionisation energies in HSE06, one-shot or self-consistent, against 9 from photoemission on oxides and GaN: 7% off on average (our mark is 10%), and 3 are too large in size; the changes between them are 71% off (mark 50%), and 24 of 27 go the right way. This missed our marks. A search with twice the effort, from another seed, found a lower form, by over 0.02 J/m², in 3 of 34 films with an ending or moved ions that keep their phase. The largest gain was 0.09 J/m², or 8% of their mean surface energy. The records give the forms so found, but a film with no such start may have missed as much. With hydrogen on the faces, the levels depend on which of several nearly tied arrangements is lowest. In 33 of our first 94 watered films with several forms, those within 0.1 eV of each other differed by over 0.5 eV in the vacuum's step, and by up to 1.9 eV, or 30% of an ionisation energy. One-shot gaps are wider than self-consistent ones by 10% in TiO2, 32% in CeO2, and within 5% of them in our other compounds that had both."], "members": [{"member": "n = 1", "r²SCAN+rVV10": 6.36, "one-shot HSE06": 7.09, "HSE06": 7.0}, {"member": "n = 3", "r²SCAN+rVV10": 5.63, "one-shot HSE06": 6.36, "HSE06": 6.22}], "agreement": {"margin": 0.05, "all methods": {"on_each_member's_sign": {"agree": 2, "disagree": 0}, "on_each_pair's_order": {"agree": 1, "disagree": 0}}, "one-shot HSE06 against r²SCAN+rVV10": {"on_each_member's_sign": {"agree": 2, "disagree": 0}, "on_each_pair's_order": {"agree": 1, "disagree": 0}, "mean_difference": 0.73, "mean_absolute_difference_as_percent_of_the_mean_size": 12.2, "mean_absolute_difference_in_changes_between_members_as_percent_of_their_mean_size": 0.0}, "HSE06 against r²SCAN+rVV10": {"on_each_member's_sign": {"agree": 2, "disagree": 0}, "on_each_pair's_order": {"agree": 1, "disagree": 0}, "mean_difference": 0.615, "mean_absolute_difference_as_percent_of_the_mean_size": 10.3, "mean_absolute_difference_in_changes_between_members_as_percent_of_their_mean_size": 6.8}}}, {"quantity": "the energy of the change from the bare film, against free NH3 and H2O at 0 K, in eV for each (O replaced by NH)", "methods_and_checks": ["Single points, in VASP unless another code is named, on r²SCAN+rVV10 structures that the learned potential PET-MAD searched, at 0 K with static nuclei. One-shot HSE06 is HSE06's energy and levels on r²SCAN+rVV10's orbitals, without self-consistency. It hasn't been checked against measurements. A search with twice the effort, from another seed, found a lower form, by over 0.02 J/m², in 3 of 34 films with an ending or moved ions that keep their phase. The largest gain was 0.09 J/m², or 8% of their mean surface energy. The records give the forms so found, but a film with no such start may have missed as much."], "members": [{"member": "n = 1", "r²SCAN+rVV10": 1.009, "r²SCAN": 1.044, "PBEsol": 0.965, "LDA": 0.99, "one-shot HSE06": 0.974, "HSE06": 0.977}, {"member": "n = 3", "r²SCAN+rVV10": 0.956, "r²SCAN": 0.989, "PBEsol": 0.874, "LDA": 0.873, "one-shot HSE06": 0.905, "HSE06": 0.906}], "agreement": {"margin": 0.03, "all methods": {"on_each_member's_sign": {"agree": 2, "disagree": 0}, "on_each_pair's_order": {"agree": 1, "disagree": 0}}, "r²SCAN against r²SCAN+rVV10": {"on_each_member's_sign": {"agree": 2, "disagree": 0}, "on_each_pair's_order": {"agree": 1, "disagree": 0}, "mean_difference": 0.034, "mean_absolute_difference_as_percent_of_the_mean_size": 3.5, "mean_absolute_difference_in_changes_between_members_as_percent_of_their_mean_size": 3.8}, "PBEsol against r²SCAN+rVV10": {"on_each_member's_sign": {"agree": 2, "disagree": 0}, "on_each_pair's_order": {"agree": 1, "disagree": 0}, "mean_difference": -0.063, "mean_absolute_difference_as_percent_of_the_mean_size": 6.4, "mean_absolute_difference_in_changes_between_members_as_percent_of_their_mean_size": 71.7}, "LDA against r²SCAN+rVV10": {"on_each_member's_sign": {"agree": 2, "disagree": 0}, "on_each_pair's_order": {"agree": 1, "disagree": 0}, "mean_difference": -0.051, "mean_absolute_difference_as_percent_of_the_mean_size": 5.2, "mean_absolute_difference_in_changes_between_members_as_percent_of_their_mean_size": 120.8}, "one-shot HSE06 against r²SCAN+rVV10": {"on_each_member's_sign": {"agree": 2, "disagree": 0}, "on_each_pair's_order": {"agree": 1, "disagree": 0}, "mean_difference": -0.043, "mean_absolute_difference_as_percent_of_the_mean_size": 4.4, "mean_absolute_difference_in_changes_between_members_as_percent_of_their_mean_size": 30.2}, "HSE06 against r²SCAN+rVV10": {"on_each_member's_sign": {"agree": 2, "disagree": 0}, "on_each_pair's_order": {"agree": 1, "disagree": 0}, "mean_difference": -0.041, "mean_absolute_difference_as_percent_of_the_mean_size": 4.2, "mean_absolute_difference_in_changes_between_members_as_percent_of_their_mean_size": 34.0}}}, {"quantity": "the mean surface stress, in N/m", "methods_and_checks": ["Single points, in VASP unless another code is named, on r²SCAN+rVV10 structures that the learned potential PET-MAD searched, at 0 K with static nuclei. One-shot HSE06 is HSE06's energy and levels on r²SCAN+rVV10's orbitals, without self-consistency. It hasn't been checked against measurements. A search with twice the effort, from another seed, found a lower form, by over 0.02 J/m², in 3 of 34 films with an ending or moved ions that keep their phase. The largest gain was 0.09 J/m², or 8% of their mean surface energy. The records give the forms so found, but a film with no such start may have missed as much."], "members": [{"member": "n = 1", "r²SCAN+rVV10": 0.74}, {"member": "n = 3", "r²SCAN+rVV10": -0.21}]}]}